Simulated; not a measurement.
{"fragment": "Al(C2H5)3F", "formula": "AlC6H15F", "face": "RhAl(110)", "about": "Part of a network of reactions for the thermal atomic layer deposition of RhAl on itself. The slab was cut from the crystal at rev-vdW-DF2's lattice (a = 2.990 Å), and is 6.4 Å thick, with its lowest 50% of atoms held and Al and Rh outermost. In rev-vdW-DF2 it had the lowest surface energy of 8 endings of 5 low-index faces that aren't polar, each in its smallest cell, at chemical potentials midway between those of the film's equilibria with its two neighbouring solids. In rev-vdW-DF2's tests of this slab with Cl, CO and an adatom, a finer k-mesh than the energies' moved an energy of adsorption by up to 0.04 eV (2.3%), a wider cell (where the site was the same) by 0.009 eV (0.5%), and more held layers by 0.06 eV (3.7%), where the percentages are of those energies' mean size.", "method": "Plane-wave PAW DFT. rev-vdW-DF2 made the structures and vibrations, from starts that learned potentials proposed, and r²SCAN+rVV10, optB88-vdW and RPBE are single points on those structures. optB88-vdW is close kin to rev-vdW-DF2, so their agreement shows little, and RPBE has no dispersion, so it binds large fragments too weakly. A star marks what is adsorbed. Each fragment is alone in its cell on a clean face, where a film that grows is crowded and rough. Energies are electronic, with no zero-point energy unless they say so. The slab is Al32Rh32, with its lowest 32 atoms held, in a cell of 1.01 nm² by 25 Å, with a dipole correction. Its k-mesh is 2×2 shifted for structures and 3×3 for energies, which are extrapolated from a Gaussian smearing of 0.2 eV. Each energy had a search for lower electronic states. rev-vdW-DF2's also tested for a magnet, and the other methods have spin only where it found one. Free molecules and solids were relaxed in rev-vdW-DF2 too, in cells and meshes of their own, and each method has one cutoff for them and the slab. Atoms count as bonded within 1.22 times the sum of their covalent radii plus 0.1 Å, and hollows of different stacking aren't told apart. Wavenumbers are with the slab held still, so by the reduced mass the stretch of a bond to one of its atoms is too low, by up to about half where that atom is much the lighter.", "search": "The learned potential PET-MAD relaxed 112 starts, which were made by docking it at random sites. It then tried 96 changes to the lowest. Another learned potential relaxed 144 more starts. DFT relaxed 6 of the proposed structures.", "known_errors": ["Against 9 binding energies of H, O and small molecules on Ru, Rh and Ir, derived from measurements, the mean absolute error was 0.33 eV (29% of the mean size) in rev-vdW-DF2, 0.49 (43%) in r²SCAN+rVV10, 0.33 (29%) in optB88-vdW and 0.29 (25%) in RPBE. In rev-vdW-DF2, all of them were too strong. RPBE's error is mostly that of NH₃ and two alkanes, which it binds too weakly or not at all. In rev-vdW-DF2, 7 differences between them of over 0.2 eV (0.61 on average) were 25% off, and 100% had the right sign. So rev-vdW-DF2 missed our pass mark (0.2 eV and 25%, with differences under 50% off and 85% right in sign). Trends between faces are barely tested. No measured case had a halogen, a precursor or a large ligand, or was on Mo or a compound.", "In all 26 whole reactions that were checked against tabulated enthalpies (of metal halides, carbonyls and RuO₄), all four methods put the way from the gaseous precursor to the film too far uphill, by a mean 1.6 to 1.9 eV a molecule (47% to 57% of the mean size). Their spread doesn't show this error, and how it's shared among the steps is unknown.", "A random 75 early fragments were searched again, about three times as hard and from another seed. In rev-vdW-DF2 that found a state over 0.1 eV lower (3% of a mean formation energy) in 6 of them, by at most 0.8 eV. The larger ones among them had had about 50 to 65 starts on PET-MAD, where later ones have 112."], "first_starts_that_became_something_else_on_PET-MAD": {"Al(C2H5)2F* + C2H5*": 20, "Al(C2H5)3* + F*": 10, "Al(C2H5)F* + 2 C2H5*": 4}, "formation_energy_eV": {"reaction": "Al(solid) + 6 CH4(g) + HF(g) → Al(C2H5)3F* + 5 H2(g)", "rev-vdW-DF2": 1.32, "r²SCAN+rVV10": 1.26, "optB88-vdW": 1.13, "RPBE": 4.07, "range": "2.94 eV, 151% of their mean size (0.19 eV without RPBE)", "signs": "agree"}, "in_rev-vdW-DF2": {"bonded": "Al to 2 Al and 2 Rh; C to 1 Rh (×2); F to 1 Al", "bonds_to_the_slab_Å": {"Al1–Rh(s)": [2.51, 2.53], "Al1–Al(s)": [2.83, 2.97], "C2–Rh(s)": [2.3], "C16–Rh(s)": [2.3], "F23–Al(s)": [1.91]}, "own_bonds_Å": {"C2–C5": 1.53, "Al1–C9": 1.99, "C9–C12": 1.54, "Al1–C16": 2.47, "C16–C19": 1.53, "Al1–F23": 1.86}, "bader_charge_e": -0.28, "bader_charges_e": {"Al1": 2.13, "C2": -0.26, "C5": 0.02, "C9": -0.65, "C12": 0.03, "C16": -0.26, "C19": 0.02, "F23": -0.94}, "work_function_eV": {"clean": 5.05, "with_it": 4.28}, "d_band_centre_of_the_bonded_atoms_when_clean_eV": -1.61, "largest_move_of_a_slab_atom_Å": 0.27, "poses_and_their_eV_above_it_on_the_structures_mesh": [["Al to 2 Al and 2 Rh; C to 1 Rh (×2); F to 1 Al", 0.0], ["H to 1 Rh (×2); F to 1 Al", 0.16], ["H to 1 Rh (×2); F to 1 Al", 0.18], ["H to 1 Rh; F to 1 Al", 0.21], ["H to 1 Rh; F to 1 Al", 0.27]], "structure_Å": "Al1 0.00 0.00 1.98; C2 1.97 1.67 2.03; H3 3.02 1.27 2.05; H4 1.58 1.06 2.87; C5 2.02 3.10 2.57; H6 1.02 3.53 2.72; H7 2.58 3.81 1.89; H8 2.57 3.15 3.53; C9 -0.75 0.77 3.66; H10 -0.15 0.43 4.52; H11 -0.56 1.85 3.58; C12 -2.24 0.53 3.92; H13 -2.45 -0.53 4.13; H14 -2.59 1.10 4.80; H15 -2.87 0.83 3.07; C16 -0.99 -2.26 2.11; H17 -0.19 -3.03 2.16; H18 -0.70 -1.64 2.99; C19 -2.31 -2.91 2.54; H20 -3.14 -2.19 2.62; H21 -2.20 -3.42 3.52; H22 -2.64 -3.73 1.85; F23 1.51 -1.09 2.07; Al(s) 1.79 -1.27 0.19; Al(s) -1.79 1.27 -0.02; Rh(s) 0.88 1.35 0.03; Rh(s) -0.99 -1.25 0.05"}, "notes_on_the_results": {"doubts": ["It is 0.16 eV higher in rev-vdW-DF2 in the lowest pose found with no bond past the usual limit."]}, "run_times": ["a search for a fragment's poses with the learned potential PET-MAD (87 atoms): 785 s on 16 vCPUs (Intel Xeon).", "relaxations with a learned potential, and not DFT (87 atoms): 17 s on one shared H100.", "rev-vdW-DF2 relaxation of a slab, 7 runs (64 to 87 atoms): 21 to 225 s each on 16 vCPUs (AMD EPYC, Intel Xeon).", "rev-vdW-DF2 single point on a slab, with a search for lower electronic states, 3 runs (64 to 87 atoms): 12 to 187 s each on 16 vCPUs (AMD EPYC).", "r²SCAN+rVV10 single point on a slab, with a search for lower electronic states, 2 runs (64 to 87 atoms): 72 to 241 s each on 16 vCPUs (AMD EPYC, Intel Xeon).", "optB88-vdW single point on a slab, with a search for lower electronic states, 2 runs (64 to 87 atoms): 21 to 35 s each on 16 vCPUs (AMD EPYC).", "RPBE single point on a slab, with a search for lower electronic states, 2 runs (64 to 87 atoms): 18 to 93 s each on 16 vCPUs (AMD EPYC, Intel Xeon).", "rev-vdW-DF2 force constants of an adsorbate by finite differences in the DFT code, 4 runs (87 atoms): 333 to 1,427 s each on 16 vCPUs (AMD EPYC, Intel Xeon)."]}